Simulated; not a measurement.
{"formula": "K2Cd(N3)4", "space_group": "C2/m", "property": "large polarons", "method": {"name": "r²SCAN, by Fröhlich's model and Feynman's solution of it, from the band masses, the Born charges and the vibrations at Γ", "program": "dft", "known_error": "In our tests on six simple semiconductors and halides, the electrons' coupling lay within 20% of the value that follows from measurements in five (listed by Devreese, arXiv:cond-mat/0004497) and was half of it in CuCl (whose measured phonon we took from memory), and holes, edges of d or f bands and compounds of Pb, Bi or Po weren't tested."}, "notes": ["Masses are in electron masses, at the polar phonons' energy from each band edge, and α is the Fröhlich coupling. The model leaves out short-range forces, which can trap a carrier whatever its α.", "Here k is in the reciprocal vectors of the cell that is given.", "The remaining notes are on the crystal's structure and ground state.", "r²SCAN makes azides too stable beside N₂. So an azide can seem stable though the real one would release energy by giving off N₂.", "The gap in r²SCAN is typically 20 to 30% too narrow, by our tests."], "values": {"electron_frohlich_coupling": null, "electron_polaron_binding_meV": null, "electron_polaron_mass_m_e": null, "hole_frohlich_coupling": 8.18, "hole_polaron_binding_meV": null, "hole_polaron_mass_m_e": null, "mean_longitudinal_polar_phonon_meV": 29}, "structure": {"cell": {"a": 14.357, "b": 3.804, "c": 8.775, "beta": 93.16}, "sites": [["K", "4i", 0.346, 0, 0.3263], ["Cd", "2a", 0, 0, 0], ["N", "4i", 0.0022, 0, 0.7345], ["N", "4i", 0.0676, 0, 0.3447], ["N", "4i", 0.1347, 0, 0.4255], ["N", "4i", 0.2541, 0, 0.851], ["N", "4i", 0.3256, 0, 0.9178], ["N", "4i", 0.3987, 0, 0.9894]], "relaxed_in": "r²SCAN", "starting_structure": "a calculated one from the Materials Project"}, "ground_state": {"method": "r²SCAN", "program": "dft", "energy_above_hull_meV_per_atom": 208, "magnetic_order": "none"}, "notes_on_the_results": {"notes": ["ε∞ is 2.65 and ε₀ is 6.24, and 1/ε∞ − 1/ε₀, as a mean over directions, is 0.221. The longitudinal polar modes that screen most lie between 15 and 35 meV.", "Electrons, at a point near k = (0, 0.49, 0): the conductivity mass is 4.2, and α uses ⟨√m⟩² = 4.7. Summed over the polar modes, α is 10.89, and with a mean phonon of 29 meV the length √(ħ/2mω) is 5.3 Å. The polaron is bound by 448 meV, and its mass is 1200. With the band's anisotropy, the coupling adds to the polaron's mass, to first order, as α = 14.68 would in a round band. By direction and band, the masses run from about 2.1 to 37 or more, so one mass stands for them only roughly. The polaron's binding and mass are unsure, since so strongly coupled a carrier may well trap itself and hop, which a large polaron's model doesn't describe. None of these numbers for the electrons counts as a value, since in some directions their band turns back short of the energy at which its mass is fitted, so that the fitted masses jump from one direction to the next.", "Holes, at a point near k = (1, 0.32, 0): the conductivity mass is 2.4, and α uses ⟨√m⟩² = 2.6. Summed over the polar modes, α is 8.18, and with a mean phonon of 29 meV the length √(ħ/2mω) is 7.1 Å. The polaron is bound by 289 meV, and its mass is 110. With the band's anisotropy, the coupling adds to the polaron's mass, to first order, as α = 9.83 would in a round band. By direction and band, the masses run from about 1.1 to 5.3 or more, so one mass stands for them only roughly. The polaron's binding and mass count as no value, since so strongly coupled a carrier may well trap itself and hop, which a large polaron's model doesn't describe. Another valley at Γ, 0.08 eV further from the gap, is left out.", "Each band within 0.12 eV of an edge is calculated out to 0.4 Å⁻¹ from it, and interpolated smoothly between the calculated directions. The conductivity mass is from the carriers' mean squared speed in those bands, by Boltzmann's weights. Their kT is set to two fifths of the phonons' energy, so that a parabolic band's current would be carried at that energy.", "For the coupling and the range of masses, a band is taken as a parabola in each direction, which understates α and the polaron's mass where it flattens further out. Where it doesn't reach the phonons' energy, the parabola is fitted where it comes nearest to that, and is rough. In the coupling, a split-off band counts by its Boltzmann factor at 300 K, or is left out if it's over 0.04 eV away and flat in some direction. A polaron's mass is the conductivity mass times the factor that Feynman's whole solution gives for the ellipsoid that best fits its band."]}, "run_times": {"this_property": ["r²SCAN DFPT Γ-point phonons, permittivity and Born charges with their ground state (15 atoms, 40 k-points, further k-points of its own for the field's response): 23 s on 16 vCPUs (AMD EPYC).", "r²SCAN single point with band energies, 2 runs (15 atoms, 40 k-points, bands at 197 k-points): 9 s each on 16 vCPUs (AMD EPYC).", "r²SCAN single point with band energies, 5 runs (15 atoms, 40 k-points): from 8 s (bands at 1 k-point) to 10 s (bands at 5 k-points) on 4 vCPUs (AMD EPYC), summing to 48 s.", "Together these used 14 vCPU-minutes."]}}